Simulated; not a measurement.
{"property": "binding of a point defect to a dislocation", "host": "BN", "host_structure": "zinc-blende", "dislocation": "perfect screw dislocation", "burgers_vector": "1/2⟨110⟩, 2.55 Å long", "line": "⟨110⟩", "form": "another bonding, which relaxed from the start 'shuffle set, in the middle of a six-membered ring' (rings as seen along the line)", "defect": "Zn in place of B", "series": ["Substitutes for B, and its vacancy, at the perfect screw dislocation (glide set) in c-BN, by defect", "Zn in place of B at the dislocations of c-BN, by dislocation"], "definition": "The defect's energy in the perfect crystal less that at its best place found at the core, each over the same cell without it, so that a positive value means attraction. The defect is defined by the atoms added and removed, and may take any shape. The main value has the Fermi level at the middle of each method's own gap, and on each side the charge that HSE06 makes stable there, among those found. The cores' own bands keep their filling.", "cell": "A periodic cell of 576 atoms, 10.2 Å long along the line, has two straight dislocations of opposite sign. Each lies 13 Å from the nearest other, and the cell was strained to cancel its mean stress, except along the line. They were begun undissociated, and the cell is too small for widely split partials. One dislocation takes the defect.", "method": "Plane-wave PAW DFT in our DFT code, at 0 K, with no vibrations or spin–orbit coupling. Every run has a cutoff of 330 eV (the middle of its fade, and below the program's default for many elements) and Gaussian smearing of 0.01 eV. r²SCAN relaxed the structures, at its own lattice. The values in HSE06 and a dielectric-dependent r²SCAN hybrid (22.4% exact exchange, which is 1/ε∞ in r²SCAN) are single points on those. Each supercell's energy follows our DFT code's search for lower electronic states, magnetic ones included. The reference is a perfect supercell of 576 atoms with the same length along the line. Forces are under 0.02 eV/Å, at the k-point (¼, ¼, ¼). Charged cells have Kumagai and Oba's correction, with r²SCAN's static permittivity (a mean of 6.9), and the two cells are aligned by the potential at the atoms farthest from the cores. A charge counts only where our own test finds its carriers bound to the defect, and not spread through the cell or along a core. A carrier that only a hybrid's own relaxation would trap is missed.", "search": "At the core the learned potential PET-MAD made 53 relaxations, from unlike sites and from random leaps. At each charge of the main search another learned potential relaxed 28 starts. DFT relaxed 7 structures: the lowest of those and some sites picked for their strain or bonding, and at other charges its own lowest. The perfect crystal was searched likewise, with 7 in DFT.", "known_errors": "This kind of calculation missed its small check against measurements. In Si, r²SCAN binds neutral O 44% and neutral B 90% more strongly than measured, and neutral Au 53% more weakly, though measurements average over sites. A weaker check of sites, mostly against images of nitride alloys, passed with 9 of 10: in eight cases in GaN, AlN and diamond (four from one experiment) r²SCAN puts the solute on the observed side of the core, as its size alone would, and in GaN it picks the dislocation that gathers more Al, but not the one that gathers more Mg. Binding energies in other hosts, and the charge levels, are unchecked. In 15 repeats, a cell with 1.8 times the atoms changed r²SCAN's binding by 0.025 eV (3%) on average, and by up to 0.08 eV (20%) for a charged dopant in GaAs. In 5, a longer line changed it by 0.016 eV (1%) on average. In 29 random cases, two searches from different seeds, one twice as wide and neither with exchanges of atoms, gave main values within 0.05 eV in 25. For a vacancy and an interstitial in SiC they differed by 0.6 and 0.7 eV (19 and 66%). In 6 cases the energy at some charge differed by over 0.1 eV, so the other charges and the levels are less sure. On 67 bindings in 14 semiconductors, r²SCAN in VASP differed by 0.024 eV (2%) on average, and at most by 0.18 eV (43%), for Cu in InP. That leaves out five in which VASP ended in another spin state, and those in which it gave no value. In 58 tests of r²SCAN, PBEsol and RPBE on small cells, these settings gave forces within 0.5% of those at 600 eV with the default cores.", "charge": {"at_the_core": -1, "in_the_perfect_crystal": -1}, "binding_energy_eV": {"r²SCAN": 1.26, "HSE06": 1.29, "dielectric-dependent r²SCAN hybrid": 1.3}, "agreement": "All find attraction. They span 0.04 eV, or 3% of their mean size.", "by_charge": {"+3": {"r²SCAN at the core": "not calculated", "r²SCAN in the perfect crystal": "leaves holes in a band"}, "+2": {"r²SCAN at the core": "not calculated", "r²SCAN in the perfect crystal": "4 N at 1.81–1.82 Å, 3.0 μB, and metastable, as freeing carriers to a band gains 0.34 eV"}, "+1": {"r²SCAN at the core": "not calculated", "r²SCAN in the perfect crystal": "4 N at 1.80–1.82 Å, 2.0 μB"}, "0": {"r²SCAN at the core": "4 N at 1.81–1.88 Å, 1.0 μB", "r²SCAN in the perfect crystal": "4 N at 1.80–1.82 Å, 1.0 μB", "binding_eV": {"r²SCAN": 2.39, "HSE06": 2.56}}, "−1": {"r²SCAN at the core": "4 N at 1.82–1.89 Å, 0.0 μB", "r²SCAN in the perfect crystal": "4 N at 1.81–1.82 Å, 0.0 μB", "binding_eV": {"r²SCAN": 1.26, "HSE06": 1.29}}}, "charge_levels": {"about": "Transitions between the charges that count, in eV above the perfect crystal's valence edge, so with no shallow, hydrogen-like ones. HSE06 has only the charges that r²SCAN makes stable, or nearly so, in or near its gap, at the core or in the crystal. The core's are given only within the window in which the clean core stays neutral, as judged by the clean array's bands and by opening or forming a bond to trap two carriers, with like trials of one.", "r²SCAN": {"crystal's_gap": 5.0, "in_the_perfect_crystal": {"0/−1": 0.61}, "window": [1.66, 3.68], "at_the_core": {"0/−1": 1.74}, "binding_eV_with_the_Fermi_level_at_the_window's_ends": [1.34, 1.26]}, "HSE06": {"crystal's_gap": 5.79, "in_the_perfect_crystal": {"+1/0": 0.07, "0/−1": 0.82}, "window": [1.71, 4.51], "at_the_core": {"0/−1": 2.09}, "binding_eV_with_the_Fermi_level_at_the_window's_ends": [1.67, 1.29]}}, "by_place": {"about": "r²SCAN's binding at each unlike place that it relaxed, with the charge −1 there and in the perfect crystal.", "columns": ["x from the core's middle (Å)", "y", "the clean site's volume (% over the crystal's)", "nearest atoms", "binding (eV)"], "rows": [[1.0, 2.3, 4.6, "4 N at 1.82–1.89 Å", 1.26], [-2.6, 0.3, -1.1, "4 N at 1.82–1.87 Å", 1.22], [1.9, 0.3, 1.1, "4 N at 1.79–1.87 Å", 0.46], [6.4, -6.0, 0.3, "4 N at 1.82 Å", 0.09, "between the dislocations"], [-0.6, 0.4, 11.2, "3 N at 1.68–1.79 Å", -0.57]]}, "structures_in_r²SCAN": {"about": "Of the main states. Atoms are given in Å from the guest, with z along the line, and at the core y normal to {111}. The crystal's nearest neighbours are 1.56 Å apart. A Löwdin charge depends on its basis, and suits only a comparison of the two places.", "clean_core": {"period_ang": 2.55, "in_5.11_ang_of_line": {"rings_of_3_4_5_or_7_atoms": {}, "atoms_without_their_four_usual_neighbours": {"B bonded to 3 N": 2, "N bonded to 3 B": 2}}, "shortest_and_longest_bonds_ang": {"B–N": [1.35, 1.72]}, "least_and_greatest_bond_angle_deg": [99, 122]}, "at_the_core": {"ang_from_the_core's_middle": 2.5, "clean_site's_Voronoi_volume_percent_over_the_crystal's": 4.6, "clean_site's_neighbours": {"N": 4}, "electron's_potential_energy_at_the_clean_site_over_the_far_atoms'_eV": -0.28, "nearest_atoms": "4 N at 1.82–1.89 Å", "ang_off_its_site": 0.22, "host_atoms_that_moved_over_0.3_bonds": 0, "Lowdin_charge_e": 1.58, "moment_added_to_the_cell_muB": 0.0, "charge_correction_eV": 0.16, "atoms": ["Zn 0.00 0.00 0.00", "N 0.87 -0.57 1.49", "N 0.97 -0.61 -1.46", "N 0.01 1.84 0.28", "N -1.73 -0.47 0.61", "B -2.31 0.12 -0.64", "B 0.09 0.02 -2.42", "B 0.87 -2.07 1.04", "B -0.74 2.21 -0.91", "N -1.48 -0.43 -2.04", "B 2.26 0.02 1.31", "B 1.48 2.17 0.16", "B -1.64 -1.91 0.81", "B 2.32 0.01 -1.34", "B 0.06 0.03 2.74", "N -0.50 -2.65 0.76"]}, "in_the_perfect_crystal": {"nearest_atoms": "4 N at 1.81–1.82 Å", "ang_off_its_site": 0.0, "host_atoms_that_moved_over_0.3_bonds": 0, "Lowdin_charge_e": 1.59, "moment_added_to_the_cell_muB": 0.0, "charge_correction_eV": 0.17, "atoms": ["Zn 0.00 0.00 0.00", "N 0.86 -0.61 1.48", "N 0.86 -0.61 -1.48", "N -1.71 -0.61 0.00", "N 0.00 1.82 0.00", "B 0.03 -0.02 2.58", "B 0.03 -0.02 -2.58", "B -2.25 -0.02 1.27", "B -2.25 -0.02 -1.27", "B -0.73 2.13 1.27", "B -0.73 2.13 -1.27", "B 1.47 2.13 0.00", "B -1.52 -2.10 0.00", "B 0.77 -2.10 1.32", "B 2.24 -0.02 1.32", "B 0.77 -2.10 -1.32", "B 2.24 -0.02 -1.32"]}}, "run_times": ["r²SCAN relaxation of the host alone in the dipole's cell, with a search for lower electronic states, in our DFT code (576 atoms): 15 s on one H100.", "a search of a defect's sites and shapes, with the learned potential PET-MAD, 2 runs (576 atoms): 407 to 574 s each on 16 vCPUs (AMD EPYC 9755).", "r²SCAN relaxation of the defect in the dipole's cell, with a search for lower electronic states, in our DFT code, 7 runs (576 atoms): 15 to 49 s each on one H100.", "relaxations with a learned potential, and not DFT, 8 runs (576 atoms): 5 to 12 s each on one shared H100.", "HSE06 single point of the defect in the dipole's cell, with a search for lower electronic states, in our DFT code, 2 runs (576 atoms): 24 to 25 s each on one H100.", "HSE06 single point of the host alone in the dipole's cell, with a search for lower electronic states, in our DFT code (576 atoms): 22 s on one H100.", "r²SCAN relaxation of carriers that the clean core traps, in the dipole's cell, with a search for lower electronic states, in our DFT code, 8 runs (576 atoms): 23 to 86 s each on one H100.", "r²SCAN relaxation of the host after the guest has left, in the dipole's cell, with a search for lower electronic states, in our DFT code (576 atoms): 23 s on one H100.", "HSE06 single point of carriers that the clean core traps, in the dipole's cell, with a search for lower electronic states, in our DFT code (576 atoms): 24 s on one H100.", "dielectric-dependent r²SCAN hybrid single point of the defect in the dipole's cell, with a search for lower electronic states, in our DFT code (576 atoms): 30 s on one H100.", "dielectric-dependent r²SCAN hybrid single point of the host alone in the dipole's cell, with a search for lower electronic states, in our DFT code (576 atoms): 36 s on one H100.", "r²SCAN relaxation of the host alone in the perfect supercell, with a search for lower electronic states, in our DFT code (576 atoms): 13 s on one H100.", "r²SCAN relaxation of the defect in the perfect supercell, with a search for lower electronic states, in our DFT code, 7 runs (576 atoms): 15 to 78 s each on one H100.", "HSE06 single point of the defect in the perfect supercell, with a search for lower electronic states, in our DFT code, 4 runs (576 atoms): 23 to 35 s each on one H100.", "HSE06 single point of the host alone in the perfect supercell, with a search for lower electronic states, in our DFT code (576 atoms): 31 s on one H100.", "dielectric-dependent r²SCAN hybrid single point of the defect in the perfect supercell, with a search for lower electronic states, in our DFT code (576 atoms): 30 s on one H100.", "dielectric-dependent r²SCAN hybrid single point of the host alone in the perfect supercell, with a search for lower electronic states, in our DFT code (576 atoms): 41 s on one H100."]}